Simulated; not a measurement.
{"formula": "FeGeSbO6", "space_group": "P-31c", "property": "orbital make-up of the electronic states", "method": {"name": "r²SCAN+U (U = 2.5 eV on Fe), with Löwdin's projections of the states", "program": "our DFT code", "known_error": "In our tests on eleven compounds of Cr to Ni, VASP's U, which acts on other orbitals than our DFT code's, gave the d states 1 to 9 points more of the valence edge, in one made the lowest empty state another band's, and moved the d states' centre up by up to 0.4 eV and the anion's p down by up to 0.6 in the five where those were compared, while another choice of orbitals often changes a share by 10 to 60% of itself."}, "notes": ["Our DFT code projects the states on free atoms' orbitals, made orthogonal by Löwdin's method, and our own script averages over energy, so counts and shares are approximate.", "A shell's centre is the mean energy of the middle 80% of its filled states, over all its element's atoms, and its marks are the means around their 10% and 90% points. Its count includes its share of the bonds, so a formally empty shell has one too.", "What a shell has below the lowest energy that is counted, as in the 2s bands of N, O and F, is left out, so its count can be short.", "Energies are from the valence-band top, and states are counted down to −12 eV, or −17 for Ge 4s and Sb 5s. A shell may have gaps between its marks, so its centre is a mean and needn't be a level. Weight in a distant band can pull a mark far out, and the centre too.", "The U lowers the filled states of the shell that it acts on and raises the empty ones, so these figures depend on its size.", "The shares of the highest filled and the lowest empty state are means over any states that are degenerate with them. Those within 0.3 eV can differ, since a flatter band nearby can outweigh that state.", "The rest of the states lies in shells that aren't named, such as most elements' outer s, or in no orbital, as between the atoms. Most metals' empty p shells aren't projected on, so their neighbours' counts and shares take in part of that weight.", "These states are calculated without spin–orbit coupling, which would split Sb 5p.", "The remaining notes are on the crystal's structure and ground state.", "In our tests on oxides, the gap in r²SCAN with a U missed measured ones by 0.5 eV on average, and was about as often too wide as too narrow.", "r²SCAN+U can choose the wrong magnetic order, or give one to a crystal that really has none."], "caution": "The crystal's structure or ground state is in some doubt; see the notes after the results.", "structure": {"cell": {"a": 4.989, "c": 8.764}, "sites": [["Fe", "2b", 0, 0, 0], ["Ge", "2c", "1/3", "2/3", 0.25], ["Sb", "2d", "2/3", "1/3", 0.25], ["O", "12i", 0.013, 0.3519, 0.1309]], "relaxed_in": "r²SCAN+U (U = 2.5 eV on Fe)", "starting_structure": "a calculated one from the Alexandria database"}, "values": {"filled_shells": {"Fe 3d": {"electrons_per_atom": 5.6, "centre_eV": -5.94, "lower_mark_eV": -7.3, "upper_mark_eV": -2.1}, "Ge 4s": {"electrons_per_atom": 0.6, "centre_eV": -7.64, "lower_mark_eV": -8.6, "upper_mark_eV": -5.5}, "Ge 4p": {"electrons_per_atom": 0.9, "centre_eV": -4.52, "lower_mark_eV": -6.2, "upper_mark_eV": -2.6}, "Sb 5s": {"electrons_per_atom": 0.7, "centre_eV": -8.06, "lower_mark_eV": -8.7, "upper_mark_eV": -5.6}, "Sb 5p": {"electrons_per_atom": 1.0, "centre_eV": -4.59, "lower_mark_eV": -6.3, "upper_mark_eV": -2.5}, "O 2p": {"electrons_per_atom": 5.1, "centre_eV": -2.65, "lower_mark_eV": -6.4, "upper_mark_eV": -0.5}}, "shares_within_0.3_eV_of_the_valence_band_top_percent": {"O 2p": 96, "Fe 3d": 3, "the rest": 1}, "shares_within_0.3_eV_of_the_conduction_band_bottom_percent": {"Fe 3d": 90, "O 2p": 7, "Sb 5s": 1, "the rest": 1}, "shares_of_the_highest_filled_state_percent": {"O 2p": 97, "Fe 3d": 1, "the rest": 1}, "shares_of_the_lowest_empty_state_percent": {"Fe 3d": 90, "O 2p": 5, "Sb 5s": 2, "Ge 4s": 1, "the rest": 1}}, "ground_state": {"method": "r²SCAN+U", "program": "our DFT code", "energy_above_hull_meV_per_atom": 72, "magnetic_order": "antiferromagnetic"}, "notes_on_the_results": {"notes": ["The remaining notes are on the crystal's structure and ground state.", "Another structure of this formula, one built by analogy with a form of CrGeSbO₆, in space group P4_2nm, lies 63 meV per atom below the crystal."]}, "run_times": {"this_property": ["Our DFT code, r²SCAN+U single point with density of states (18 atoms, 108 k-points, 1,183-point k-mesh for the density of states, spin-polarised): 46 s on 16 vCPUs (AMD EPYC)."]}}